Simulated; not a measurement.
{"formula": "Rb3CdNp2O9", "space_group": "P3m1", "property": "relaxed structure and formation energy", "method": {"name": "r²SCAN+U (U = 1 eV on Np)", "program": "dft", "known_error": "On 18 oxides and halides of Np and Pu in our tests, each left out of the fit of its elements' energies, it missed measured formation enthalpies by 0.04 eV per atom on average, but, partly against estimated enthalpies, it put some halides 0.05 to 0.27 too low."}, "notes": ["A learned potential took the relaxation's first steps, and DFT finished it. No distortion of lower symmetry was looked for, except any that an order of spins or orbitals brings, so the crystal may be unstable against one.", "The values with spin–orbit coupling rest on a further run, with no atom moved and the spins started along c. All the others leave it out.", "The hull is built from a list of measured and predicted phases of these elements, in the same method. Most of those were relaxed by a learned potential and then loosely by DFT, which in a few left the potential's cell as it was.", "The energies of the metals with a U, and of O₂, F₂ and Cl₂, each have a shift that is fitted to measured formation enthalpies.", "A label such as Rb1 counts that element's sites, in the structure's order.", "The formation energy is relative to bcc Rb, hcp Cd, Np's fitted energy and O₂'s fitted energy.", "Our list of phases has no other structure of this formula, so none was compared.", "The moments on neptunium are the spins alone, without the orbital moment, which opposes the spin and is usually as large or larger. The real moments on neptunium, and their order, may be quite different, or they may vanish.", "Neptunium has no stable isotope, so this crystal is radioactive.", "Its gap is called direct or indirect in the zone of the magnetic cell, which is twice as large as the crystal's primitive cell and folds its bands.", "The formation energy isn't corrected for spin–orbit coupling.", "In our tests on NpO₂ and PuO₂, the gap in r²SCAN+U was 0.9 to 1.4 eV too narrow (against the measured gaps in McCleskey et al., J. Appl. Phys. 113, 013515, 2013).", "With spin–orbit coupling a gap in r²SCAN+U is usually too narrow, so it needn't be nearer the real one than the gap without.", "r²SCAN+U can choose the wrong magnetic order, or give one to a crystal that really has none.", "With a U, an order of the f orbitals can distort a crystal far more than it really does."], "caution": "Some of these results are doubtful; see the notes after them.", "structure": {"cell": {"a": 6.06, "c": 7.456}, "sites": [["Rb", "1a", 0, 0, 0], ["Rb", "1b", "1/3", "2/3", 0.3416], ["Rb", "1c", "2/3", "1/3", 0.6531], ["Cd", "1a", 0, 0, 0.4939], ["Np", "1b", "1/3", "2/3", 0.8332], ["Np", "1c", "2/3", "1/3", 0.1658], ["O", "3d", 0.1796, 0.8204, 0.6832], ["O", "3d", 0.4961, 0.5039, 0.9942], ["O", "3d", 0.8222, 0.1778, 0.3151]], "relaxed_in": "r²SCAN+U (U = 1 eV on Np)", "before_relaxation": {"source": "a calculated one from the Alexandria database", "space_group": "P-3m1", "cell": {"a": 6.131, "c": 7.54}, "sites": [["Rb", "1a", 0, 0, 0], ["Rb", "2d", "1/3", "2/3", 0.3444], ["Cd", "1b", 0, 0, 0.5], ["Np", "2d", "1/3", "2/3", 0.836], ["O", "3e", 0.5, 0, 0], ["O", "6i", 0.1797, 0.8203, 0.6861]]}}, "values": {"formation_energy_eV_per_atom": -2.389, "energy_above_hull_meV_per_atom": 54, "band_gap_eV": 1.27, "gap_is_direct": true, "least_direct_gap_eV": 1.27, "density_g_per_cm3": 6.91, "volume_Å3_per_atom": 15.81, "magnetic_order": "antiferromagnetic", "kind_of_order_is_decided_in_this_method": true, "net_moment_μB_per_formula_unit": 0.0, "band_gap_with_spin_orbit_eV": 0.81, "dimensions_of_bonding": 3, "is_polar": false, "nearest_neighbours_Å": {"Np–O": 1.96, "Cd–O": 2.29, "Rb–O": 3.0}, "neighbours": {"Rb1": "12 O (3 at 3.00, 3 at 3.02 and 6 at 3.03 Å) [RbO₁₂ cuboctahedron]", "Rb2 and Rb3": "12 O at 3.00 to 3.11 Å [RbO₁₂ cuboctahedron]", "Cd": "6 O (3 at 2.29 and 3 at 2.36 Å) [CdO₆ octahedron]", "Np1": "6 O (3 at 1.96 and 3 at 2.09 Å) [NpO₆ octahedron]", "Np2": "6 O (3 at 1.98 and 3 at 2.20 Å) [NpO₆ octahedron, uneven bonds]", "O1 and O3": "1 Np at 1.96 to 1.98 Å, 1 Cd at 2.29 to 2.36 Å and 4 Rb at 3.00 to 3.04 Å", "O2": "2 Np at 2.09 and 2.20 Å (180° apart) and 4 Rb (2 at 3.03, 1 at 3.10 and 1 at 3.11 Å)"}, "shortest_distances_of_other_pairs_Å": {"Rb–Np": 3.63, "Rb–Cd": 3.68}, "lowest_mixture_of_other_formulas": [{"formula": "Rb2NpO4", "space_group": "I4/mmm", "share_of_atoms": 0.467, "formation_energy_eV_per_atom": -2.655, "structure_is_from": "the Materials Project"}, {"formula": "Rb2Np2O7", "space_group": "Imma", "share_of_atoms": 0.367, "formation_energy_eV_per_atom": -2.801, "structure_is_by_analogy": true}, {"formula": "CdO", "space_group": "Fm-3m", "share_of_atoms": 0.133, "formation_energy_eV_per_atom": -1.331, "structure_is_from": "the Materials Project"}, {"formula": "O2", "share_of_atoms": 0.033}], "energy_above_that_mixture_meV_per_atom": 54}, "notes_on_the_results": {"notes": ["The crystal's structure is within 0.1 Å of space group P-3m1.", "The crystal's relaxation began in space group P-3m1 with 15 atoms in the primitive cell, and didn't keep that symmetry.", "Through its 6 O, Cd shares corners with 6 Np. Through its 6 O, each Np shares corners with 3 Cd and 3 Np (Np–O–Np 180°). That count leaves out Rb.", "Occupations of the f shells' natural orbitals, out of 1 for each spin, with U = 1 eV on Np: Np2, majority 1.00, 0.35, 0.34 × 2, 0.17, 0.14 × 2 and minority 0.25, 0.24 × 2, 0.16, 0.13 × 2, 0.00; Np1, majority 0.38 × 2, 0.37, 0.23, 0.22 × 2, 0.00 and minority 0.38, 0.37 × 2, 0.23, 0.22 × 2, 0.00. These 5f orbitals are found without spin–orbit coupling, which would mix them, so the real states are combinations of them.", "The electrons with a U may settle in several states, and this is the lowest that a search found in this cell. The orbitals with a U have less symmetry than the starting structure, and the atoms were free to follow.", "Its band edges weren't searched for again with spin–orbit coupling, so its gap with that may be too wide."]}, "run_times": {"relaxation_and_ground_state": ["The learned potential PET-OMat, first guess at the structure, which DFT may not use (15 atoms): 7 s on 4 vCPUs (AMD EPYC).", "r²SCAN+U single point, 13 runs: from 12 s (15 atoms, 36 k-points, light settings) to 77 s (15 atoms, 144 k-points, spin-polarised) on 4 vCPUs (Intel Xeon), summing to 8.9 min.", "r²SCAN+U single point, 4 runs (spin-polarised): from 24 s (15 atoms, 36 k-points) to 53 s (30 atoms, 72 k-points) on 16 vCPUs, summing to 2.2 min.", "r²SCAN+U search for the lowest filling of the orbitals, 3 runs (spin-polarised, light settings): from 51 s (30 atoms, 9 k-points) to 3.6 min (15 atoms, 18 k-points) on 4 vCPUs, summing to 6.6 min.", "r²SCAN+U relaxation, 2 runs (15 atoms, spin-polarised): 42 s (36 k-points, 2 steps) and 97 s (100 k-points, 6 steps) on 16 vCPUs (Intel Xeon).", "r²SCAN+U single point with band energies, 4 runs (30 atoms, spin-polarised): from 72 s (16 k-points, bands at 10 k-points) to 3.3 min (72 k-points, bands at 31 k-points) on 16 vCPUs, summing to 9.3 min.", "r²SCAN+U+SOC single point with band energies (30 atoms, 16 k-points, bands at 10 k-points): 4.5 min on 16 vCPUs (Intel Xeon).", "Together these used 5.9 vCPU-hours."]}}